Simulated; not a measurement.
{"formula": "Sr5SnS6", "space_group": "C2/m", "property": "electric field gradients and quadrupole couplings", "method": {"name": "r²SCAN+rVV10", "program": "dft", "known_error": "In our tests on 74 crystals, 83 quadrupole couplings of various elements lay typically 10% from the measured ones, and within 25% four times in five, though small ones can be far off."}, "notes": ["The gradients are for atoms at rest. Vzz is the tensor's principal value of largest size. A coupling is the size of eQVzz/h, for the isotope's tabulated quadrupole moment Q (Stone, IAEA, INDC(NDS)-0833, 2021). A site's number counts its element's sites in the structure's order.", "Spin–orbit coupling is left out, which can move the gradients at and beside Sn. In our tests it moved some heavy elements' by next to nothing, and Bi's in Bi₂Se₃ by over half.", "The remaining notes are on the crystal's structure and ground state.", "The gap in r²SCAN+rVV10 is typically 20 to 30% too narrow, by our tests."], "values": {"sites": {"Sr1": {"Vzz_1e21_V_per_m2": 0.98, "asymmetry": 0.23, "isotope": "87Sr", "quadrupole_coupling_size_MHz": 7.19, "highest_NQR_line_MHz": 1.19}, "Sr2": {"Vzz_1e21_V_per_m2": -0.51, "asymmetry": 0.04, "isotope": "87Sr", "quadrupole_coupling_size_MHz": 3.75, "highest_NQR_line_MHz": 0.625}, "Sr3": {"Vzz_1e21_V_per_m2": 0.109, "asymmetry": 0.14, "isotope": "87Sr", "quadrupole_coupling_size_MHz": 0.805, "highest_NQR_line_MHz": 0.134}, "Sn": {"Vzz_1e21_V_per_m2": 0.049, "asymmetry": 0.62}, "S1": {"Vzz_1e21_V_per_m2": 3.6, "asymmetry": 0.02, "Vzz_axis": "along its bonds to Sn and Sr", "isotope": "33S", "quadrupole_coupling_size_MHz": 6.05, "highest_NQR_line_MHz": 3.02}, "S2": {"Vzz_1e21_V_per_m2": 3.63, "asymmetry": 0.01, "Vzz_axis": "along its bonds to Sn and Sr", "isotope": "33S", "quadrupole_coupling_size_MHz": 6.1, "highest_NQR_line_MHz": 3.05}}}, "structure": {"cell": {"a": 7.336, "b": 12.705, "c": 7.334, "beta": 109.46}, "sites": [["Sr", "2a", 0, 0, 0], ["Sr", "4g", 0, 0.3346, 0], ["Sr", "4h", 0, 0.1669, 0.5], ["Sn", "2d", 0, 0.5, 0.5], ["S", "4i", 0.2512, 0, 0.7485], ["S", "8j", 0.2488, 0.3342, 0.7492]], "relaxed_in": "r²SCAN+rVV10", "starting_structure": "a calculated one from the Alexandria database"}, "ground_state": {"method": "r²SCAN+rVV10", "program": "dft", "energy_above_hull_meV_per_atom": 31, "magnetic_order": "none"}, "notes_on_the_results": {"notes": ["By Löwdin's projections, S1's p orbital along the axis of Vzz holds 1.54 electrons, and the two across it 1.64 each on average; S2's p orbital along the axis of Vzz holds 1.54 electrons, and the two across it 1.64 each on average. These counts move charge from anions to cations, so they compare only between sites with like neighbours, and to about 0.03 electron. In our tests an imbalance of under 0.2 electron followed the gradient poorly."]}, "run_times": {"this_property": ["r²SCAN+rVV10 single point with electric field gradients (12 atoms, 5×5×5 k-mesh): 9 s on 16 vCPUs (AMD EPYC).", "r²SCAN+rVV10 single point (12 atoms, 5×5×5 k-mesh): 12 s on 16 vCPUs (AMD EPYC).", "Together these used 5.6 vCPU-minutes."]}}